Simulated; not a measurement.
{"formula": "BaLa2PtO5", "space_group": "P4/mbm", "property": "electronic permittivity and Born charges", "method": {"name": "HSE06 perturbation theory, with the ions held, on the structure from r²SCAN", "program": "dft", "known_error": "In our tests of HSE06 on 19 crystals without moments, the electronic permittivity was typically 2% from the measured one, and at worst 35% too low."}, "notes": ["The indices and the reflectance, at normal incidence, hold well below the gap and above the vibrations, and the polarisability is by Clausius and Mossotti's relation. A single permittivity is a mean over directions, and the single index and the reflectance follow from the mean electronic permittivity. The principal indices are listed lowest first, and the birefringence is their spread.", "Tensors have x along a and y in the plane of a and b, and a Born tensor is that of the atom at its site's listed position, with a row for each direction of the field. An element's sites are numbered in the structure's order.", "The structure's stability wasn't tested in HSE06.", "The values leave out spin–orbit coupling.", "The remaining notes are on the crystal's structure and ground state.", "In our tests on compounds of Rh, Ir, Pd, Pt or Au with oxygen or a halogen, the gap in r²SCAN was typically 30 to 50% narrower than HSE06's, which may itself be too wide.", "With spin–orbit coupling a gap in r²SCAN is usually too narrow, so it needn't be nearer the real one than the gap without."], "values": {"electronic_permittivity": 4.82, "refractive_index": 2.2, "principal_refractive_indices": [2.177, 2.177, 2.235], "birefringence": 0.059, "reflectance_below_the_gap": 0.14, "electronic_polarisability_Å3_per_formula_unit": 19.0, "electronic_permittivity_tensor": [[4.74, 0, 0], [0, 4.74, 0], [0, 0, 5.0]], "born_charges_e": [{"site": "Ba", "mean": 2.87, "tensor": [[2.96, -0.05, 0], [0.05, 2.96, 0], [0, 0, 2.7]]}, {"site": "La", "mean": 4.4, "tensor": [[4.43, 0.5, 0], [0.5, 4.43, 0], [0, 0, 4.35]]}, {"site": "Pt", "mean": 0.85, "tensor": [[0.17, -1.4, 0], [-1.4, 0.17, 0], [0, 0, 2.19]]}, {"site": "O1", "mean": -2.77, "tensor": [[-3.1, 0.32, 0], [-0.32, -3.1, 0], [0, 0, -2.13]]}, {"site": "O2", "mean": -2.44, "tensor": [[-2.23, -0.49, 0.55], [-0.49, -2.23, 0.55], [0.74, 0.74, -2.86]]}]}, "structure": {"cell": {"a": 6.908, "c": 5.945}, "sites": [["Ba", "2a", 0, 0, 0], ["La", "4h", 0.1753, 0.6753, 0.5], ["Pt", "2d", 0, 0.5, 0], ["O", "2b", 0, 0, 0.5], ["O", "8k", 0.3586, 0.8586, 0.2464]], "relaxed_in": "r²SCAN", "starting_structure": "a measured one from the Crystallography Open Database"}, "ground_state": {"method": "r²SCAN", "program": "dft", "energy_above_hull_meV_per_atom": 0, "magnetic_order": "none"}, "run_times": {"this_property": ["HSE06 single point (18 atoms, 3×3×3 k-mesh): 17 s on 16 vCPUs (AMD EPYC).", "HSE06 DFPT permittivity and Born charges with their ground state (18 atoms, 3×3×3 k-mesh): 2.6 min on 32 vCPUs (AMD EPYC).", "Together these used 89 vCPU-minutes."]}}